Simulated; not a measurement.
{"formula": "Hf2CuGe2", "space_group": "C2/m", "property": "plasma frequency and Fermi velocity", "method": {"name": "r²SCAN", "program": "The DFT code and BoltzTraP2 26.3.1", "known_error": "In our tests on 28 metals, its plasma frequencies missed the measured ones by 13% in the median and were mostly too high, most of all in the magnets Fe and FeSn, at 1.7 and 2.6 times the measured."}, "notes": ["BoltzTraP2 interpolated the bands from 404 irreducible k-points. The sums over the Fermi surface are at 300 K, without spin–orbit coupling. The plasma frequency is Drude's, unscreened. All electrons are taken to have one mean free path λ, which isn't calculated. Correlations that make electrons heavier are left out."], "values": {"plasma_frequency_eV": 3.45, "rms_fermi_velocity_1e5_m_per_s": 4.49, "resistivity_times_mean_free_path_1e-16_ohm_m2": 19.5, "lowest_plasma_frequency_eV": 3.12, "highest_plasma_frequency_eV": 3.89, "resistivity_times_mean_free_path_along_best_axis_1e-16_ohm_m2": 16.4, "resistivity_times_mean_free_path_along_worst_axis_1e-16_ohm_m2": 21.9}, "structure": {"cell": {"a": 10.088, "b": 3.846, "c": 9.663, "beta": 117}, "sites": [["Hf", "4i", 0.0113, 0, 0.1766], ["Hf", "4i", 0.193, 0, 0.6082], ["Cu", "4i", 0.2951, 0, 0.1637], ["Ge", "4i", 0.3536, 0, 0.9364], ["Ge", "4i", 0.4667, 0, 0.6114]], "relaxed_in": "r²SCAN", "starting_structure": "a calculated one from the Alexandria database"}, "ground_state": {"method": "r²SCAN", "program": "dft", "energy_above_hull_meV_per_atom": 21, "magnetic_order": "none"}, "notes_on_the_results": {"notes": ["The plasma frequency is 3.89 eV at 19° from c, 3.29 at 19° from the normal to the bc plane and 3.12 along b, with a root mean square of 3.45. On their own k-mesh, these sums have 0.38 states per eV and atom at the Fermi level.", "The resistivity times λ is 16.4 × 10⁻¹⁶ Ω m² at 14° from c, 21.3 at 14° from the normal to the bc plane and 21.9 along b, with a harmonic mean of 19.5."]}, "run_times": {"this_property": ["r²SCAN single point with band energies, 3 runs (10 atoms, 288 k-points): from 13 s (bands at 134 k-points) to 25 s (bands at 404 k-points) on 16 vCPUs (AMD EPYC), summing to 61 s.", "BoltzTraP2, band interpolation and Boltzmann transport, 2 runs (10 atoms, 5 bands): 3 s (134 irreducible k-points) and 3 s (404 irreducible k-points) on 4 vCPUs (AMD EPYC).", "Together these used 17 vCPU-minutes."]}}